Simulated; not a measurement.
{"formula": "SrUI6", "space_group": "C2/c", "property": "magnetic ground state among collinear orders", "method": {"name": "r²SCAN+rVV10", "program": "dft", "known_error": "On compounds of Ce, Yb and the actinides in our tests, it told rightly whether a magnet has a net moment or is an antiferromagnet in 29 of 41, and gave moments to 30 of 43 that have no magnetic order. Its competing phases and elements may have used any of our builds. Put on one zero, their energies agreed within 0.13 meV per atom in nine of ten, but about one magnetic run in fifty ended in another state."}, "notes": ["The moments are spins alone, and a site's is that within a sphere whose radius is about 0.4 of its atom's shortest bond.", "A label such as I1 counts that element's sites, in the structure's order.", "The values with spin–orbit coupling rest on a further run, with no atom moved and the spins started along c. All the others leave it out. A small change in an actinide's spin doesn't show that the coupling matters little.", "A partly filled 5f shell has several states in r²SCAN, and a calculation can end in one that is up to 0.1 eV per atom above the lowest, with another gap and another ranking of the magnetic orders.", "The moments on uranium are the spins alone, without the orbital moment, which opposes the spin and is usually as large or larger. The real moments on uranium, and their order, may be quite different, or they may vanish.", "r²SCAN puts the filled 5f levels of uranium too high and the empty ones too low, so the real gap may be much wider than r²SCAN's, as it was by 1.5 to 2 eV in our tests of three dioxides.", "With spin–orbit coupling a gap in r²SCAN+rVV10 is usually too narrow, so it needn't be nearer the real one than the gap without."], "caution": "Some of these results are doubtful; see the notes after them.", "values": {"magnetic_order": "ferromagnetic", "kind_of_order_is_decided_in_this_method": false, "net_moment_μB_per_formula_unit": 2.0, "magnetisation_T": 0.063, "site_moments_μB": {"U": 2.04, "I1": -0.04, "I2": -0.04}, "with_spin_orbit": {"sizes_of_spin_moments_μB": {"U": 1.93}, "net_spin_moment_μB_per_formula_unit": 1.92}, "without_it_on_the_same_k_points": {"sizes_of_spin_moments_μB": {"U": 2.07}, "net_spin_moment_μB_per_formula_unit": 2.0}, "list_of_orders": [{"order": "spins opposed in all of the U–U pairs at 7.46 Å and all at 7.78 Å", "energy_meV_per_magnetic_atom": -0.2}, {"order": "spins opposed in all of the U–U pairs at 7.46 Å and half at 7.78 Å", "energy_meV_per_magnetic_atom": -0.2}, {"order": "spins opposed in half of the U–U pairs at 7.46 Å and all at 7.78 Å", "energy_meV_per_magnetic_atom": -0.2}, {"order": "spins opposed in half of the U–U pairs at 7.46 Å and half at 7.78 Å", "energy_meV_per_magnetic_atom": -0.1}, {"order": "parallel spins", "energy_meV_per_magnetic_atom": 0}]}, "structure": {"cell": {"a": 7.889, "b": 13.42, "c": 14.135, "beta": 100.63}, "sites": [["Sr", "4e", 0, 0.0789, 0.25], ["U", "4e", 0, 0.416, 0.25], ["I", "8f", 0.1195, 0.2614, 0.1227], ["I", "8f", 0.1084, 0.4232, 0.6258], ["I", "8f", 0.146, 0.0879, 0.6199]], "relaxed_in": "r²SCAN+rVV10", "starting_structure": "a calculated one from the Materials Project"}, "ground_state": {"method": "r²SCAN+rVV10", "program": "dft", "energy_above_hull_meV_per_atom": 0}, "notes_on_the_results": {"notes": ["By their coarse meshes of k-points, the list's energies can be several meV off.", "The magnetic order is undecided, since the lowest states are too close to rank with confidence. One of them has opposed spins and no net moment, and the values are for another. The spins lie 7.5 Å or more apart and hardly couple, so they would be paramagnetic at all but the lowest temperatures.", "This is the lowest state found from ten collinear starts. The list's distances and energies, per U, are from rougher runs with fewer k-points, on the structure relaxed from parallel spins. With the two compared states relaxed and with the full k-points, the best other state lies 0.1 meV per U higher. In the rougher runs, an opposed order at −0.2 meV per U has a gap in r²SCAN+rVV10 that is 0.08 eV wider than parallel spins'. The list leaves out further states, from −0.1 up."]}}